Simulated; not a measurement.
{"material": "amorphous Si₆₃Zn₁₉Ti₁₈ oxide", "nominal_atomic_percent": {"O": 64.41, "Si": 22.42, "Ti": 6.41, "Zn": 6.76}, "how_its_cells_were_made": "The learned potential PET-MAD-S 1.6 cooled 6 melts of about 100 atoms (starting temperature 3800 to 4200 K) at 84 to 91 K/ps, with its pressure corrected to DFT's, to 45% of their starting temperature, and then to 300 K in a few ps. VASP, in r²SCAN+rVV10 without spin, then relaxed each glass's atoms and volume at 0 K. Springs kept the hot anions from pairing. So fast a quench leaves more disorder than a real glass has, and the composition may really crystallise or unmix.", "cell": "Number 6 of 6. One cell's values scatter about the glass's.", "atoms_in_the_cell": {"O": 65, "Si": 23, "Ti": 6, "Zn": 7}, "structure": {"method": "A learned potential's quench, last relaxed in r²SCAN+rVV10 by our DFT code.", "cubic_cell_side_angstrom": 11.156, "positions_angstrom": {"O": [[4.92, 10.03, 9.58], [2.76, 10.54, 3.56], [4.41, 1.25, 2.54], [0.96, 0.37, 10.23], [10.33, 6.37, 7.14], [0.25, 10.86, 4.61], [3.13, 6.96, 6.94], [4.87, 0.3, 4.86], [9.09, 8.94, 5.95], [11.06, 5.11, 4.93], [8.85, 7.99, 8.52], [1.77, 3.73, 4.63], [2.54, 2.19, 8.99], [6.21, 3.75, 6.99], [1.48, 3.06, 0.35], [9.14, 5.42, 9.35], [4.92, 0.84, 7.43], [8.43, 3.43, 2.95], [2.56, 8.75, 9.48], [3.08, 10.74, 0.2], [9.8, 2.89, 9.94], [0.58, 3.65, 7.17], [10.59, 2.49, 5.05], [8.37, 2.59, 7.85], [11.03, 7.3, 9.6], [5.99, 0.64, 0.52], [8.55, 4.22, 5.78], [9.15, 6.94, 4.22], [0.84, 8.41, 0.53], [4.02, 2.28, 0.12], [4.69, 7.26, 3.42], [4.14, 9.48, 6.9], [4.07, 2.61, 5.81], [3.8, 4.27, 2.43], [9.37, 7.72, 0.43], [7.03, 8.61, 4.33], [9.19, 0.71, 3.55], [2.12, 5.69, 9.1], [6.81, 7.88, 1.94], [1.63, 9.08, 5.63], [4.97, 5.93, 0.67], [2.17, 5.73, 0.79], [4.58, 6.61, 9.22], [10.11, 0.71, 8.48], [7.86, 0.94, 9.77], [2.24, 6.21, 3.66], [0.6, 9.96, 7.93], [4.57, 4.96, 5.19], [0.56, 4.51, 2.42], [7.75, 6.82, 6.5], [6.95, 9.4, 7.39], [7.94, 10.16, 0.46], [6.62, 7.6, 10.4], [2.5, 0.51, 5.91], [7.53, 1.96, 5.43], [3.86, 4.52, 7.72], [8.31, 4.25, 0.44], [8.35, 1.64, 1.04], [0.03, 11.0, 1.97], [9.55, 9.36, 3.39], [6.19, 3.02, 1.56], [5.22, 9.81, 2.83], [10.28, 9.78, 10.14], [4.18, 8.25, 0.19], [10.9, 4.95, 0.0]], "Si": [[5.88, 8.36, 3.17], [9.52, 4.37, 10.53], [7.81, 3.11, 1.49], [1.14, 5.07, 3.79], [1.05, 4.51, 0.86], [11.13, 10.8, 9.18], [9.05, 1.77, 9.03], [8.65, 8.47, 4.36], [7.55, 0.54, 0.16], [8.04, 8.29, 7.15], [0.41, 3.61, 5.64], [10.65, 8.37, 10.82], [4.06, 0.97, 6.09], [3.64, 9.53, 10.43], [4.33, 11.03, 3.39], [7.62, 3.11, 6.56], [3.44, 6.03, 8.23], [10.37, 10.79, 3.28], [9.85, 6.7, 8.65], [1.85, 10.52, 4.91], [5.12, 1.84, 1.16], [5.13, 7.06, 10.68], [4.73, 4.01, 6.46]], "Ti": [[2.4, 1.67, 10.61], [7.7, 8.39, 0.47], [8.94, 2.3, 4.28], [5.35, 10.23, 7.84], [9.2, 5.92, 5.74], [3.7, 5.91, 2.0]], "Zn": [[2.4, 8.86, 7.51], [10.93, 9.54, 6.3], [1.28, 10.33, 0.8], [3.7, 3.46, 4.07], [1.8, 3.84, 8.55], [3.63, 6.72, 5.08], [1.86, 7.11, 10.46]]}}, "density": {"method": "The volume that VASP's r²SCAN+rVV10 gave after the learned potential's quench.", "known_error": "It was 4% from the measured density (root mean square) in 45 oxide glasses and dense films.", "g_per_cm3": 2.91}, "thermal_conductivity": {"method": "Calculated by the harmonic theory of Allen and Feldman, in r²SCAN+rVV10 without spin, by our plane-wave PAW DFT code. That relaxed the cell's atoms again at its volume, to 0.003 eV/Å, and found its force constants by perturbation theory, at 500 eV and Γ. They were interpolated to 4×4×4 wavevectors, with the long-ranged forces of the Born charges. A mode's diffusivity sums its couplings to the others by the heat flux, and we gave that sum's delta function a Gaussian's standard deviation of 1.3 meV, which is four spacings of the lower half of the modes. The modes have Bose–Einstein statistics, and the structure is frozen at every temperature. Anharmonicity, the long free paths of sound waves, any electrons' heat and a film's interfaces are left out.", "known_error": "It usually reads low, and it failed its check on films. For about 55 bulk oxide glasses at room temperature, it gave a median 0.8 of the measured value, and 0.65 to 1.1 for eight in ten. About a quarter of those were measured as diffusivities, which we multiplied by our own heat capacities. For 19 oxide and nitride films the median was 0.8 too, but that range was 0.5 to 1.6, and it predicted the changes between one laboratory's films no better than assuming none. In–Zn and In–Ga–Zn oxides read 0.45 to 0.75, and no oxide of Hf or Zr could be checked. Other temperatures are nearly unchecked, and the cold values can be much lower still, as Si₃N₄'s was at 100 K.", "at_300_k_w_per_m_k": 0.736, "along_x_y_and_z_at_300_k_w_per_m_k": [0.778, 0.704, 0.727], "by_temperature_w_per_m_k": {"100 K": 0.399, "150 K": 0.531, "200 K": 0.621, "250 K": 0.686, "300 K": 0.736, "400 K": 0.807, "500 K": 0.852, "600 K": 0.882}}, "dielectric_response": {"method": "Perturbation theory in r²SCAN+rVV10 by our DFT code, on a shifted 2×2×2 mesh, with the ions' part from the harmonic modes at Γ. One soft mode can dominate that part in a cell.", "known_error": "These weren't themselves checked against measurements. In 356 oxide cells both constants were a median 2% above those of a method in VASP, whose static constant erred by about 25% against measured oxides. That one was 1.6 to 1.8 times too high for five of nine films with much La or Zr, and only 0.4 to 0.6 of the four highest measured constants, those of Nb₂O₅, SrTa₂O₆, LaLuO₃ and a bismuth borate.", "electronic_dielectric_constant": 2.69, "static_dielectric_constant": 5.97, "mean_born_charges_e": {"O": -1.76, "Si": 3.36, "Ti": 3.77, "Zn": 2.09}}, "run_times": ["r²SCAN+rVV10 relaxation, perturbation theory with a field and Allen–Feldman sums in our DFT code (101 atoms): 459 s on 16 vCPUs (AMD EPYC)."]}